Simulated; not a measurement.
{"formula": "Na4Sc3UTe8", "space_group": "R-3m", "property": "orbital make-up of the electronic states", "method": {"name": "r²SCAN+rVV10, with Löwdin's projections of the states", "program": "our DFT code", "known_error": "In our tests on 61 crystals, our DFT code and VASP agreed within 0.05 eV on a centre and 1 point on a share nine times in ten, but another choice of orbitals often changes a share by 10 to 60% of itself, and typically moves a centre by 0.1 eV, or by 0.3 for an early metal's d and 0.7 for a metal's p."}, "notes": ["Our DFT code projects the states on free atoms' orbitals, made orthogonal by Löwdin's method, and our own script averages over energy, so counts and shares are approximate.", "A shell's centre is the mean energy of the middle 80% of its filled states, over all its element's atoms, and its marks are the means around their 10% and 90% points. Its count includes its share of the bonds, so a formally empty shell has one too.", "Energies are from the valence-band top, and states are counted down to −12 eV, or −17 for Sc 3d, U 6d, Te 5s and Te 5p. A shell may have gaps between its marks, so its centre is a mean and needn't be a level. Weight in a distant band can pull a mark far out, and the centre too.", "In reality the 5f states of U are much changed by spin–orbit coupling and by correlation, which are left out, so their figures are only a rough guide.", "The shares of the highest filled and the lowest empty state are means over any states that are degenerate with them. Those within 0.3 eV can differ, since a flatter band nearby can outweigh that state.", "The rest of the states lies in shells that aren't named, such as most elements' outer s, or in no orbital, as between the atoms. Most metals' empty p shells aren't projected on, so their neighbours' counts and shares take in part of that weight.", "The d shells of Sc and U are wide enough to take in part of the neighbours' states, so their weight in the filled states can be too high.", "These states are calculated without spin–orbit coupling, which would split Te 5p.", "The remaining notes are on the crystal's structure and ground state.", "A partly filled 5f shell has several states in r²SCAN, and a calculation can end in one that is up to 0.1 eV per atom above the lowest, with another gap and another ranking of the magnetic orders.", "The ground state's moments on uranium are the spins alone, without the orbital moments that spin–orbit coupling brings. The real moments on uranium, and their order, may be quite different, or they may vanish.", "The ground state's band edges weren't searched for again with spin–orbit coupling, so its gap with that may be too wide. The ground state's two gaps alone don't show whether spin–orbit coupling has inverted the bands.", "With spin–orbit coupling a gap in r²SCAN+rVV10 is usually too narrow, unless the bands are inverted, so it needn't be nearer the real one than the gap without.", "r²SCAN+rVV10 can choose the wrong magnetic order, or give one to a crystal that really has none."], "caution": "The crystal's structure or ground state is in some doubt; see the notes after the results.", "values": {"filled_shells": {"Sc 3d": {"electrons_per_atom": 1.6, "centre_eV": -3.0, "lower_mark_eV": null, "upper_mark_eV": -2.0}, "U 6d": {"electrons_per_atom": 2.2, "centre_eV": null, "lower_mark_eV": null, "upper_mark_eV": -2.2}, "U 5f": {"electrons_per_atom": 3.2, "centre_eV": -0.17, "lower_mark_eV": -1.8, "upper_mark_eV": 0.0}, "Te 5s": {"electrons_per_atom": 1.7, "centre_eV": -11.4, "lower_mark_eV": -11.9, "upper_mark_eV": -10.6}, "Te 5p": {"electrons_per_atom": 4.8, "centre_eV": -3.0, "lower_mark_eV": -4.3, "upper_mark_eV": -1.8}}, "shares_within_0.3_eV_of_the_valence_band_top_percent": {"U 5f": 91, "Sc 3d": 5, "Te 5p": 3, "the rest": 1}, "shares_within_0.3_eV_of_the_conduction_band_bottom_percent": {"Sc 3d": 73, "U 6d": 10, "Te 5p": 6, "U 5f": 2, "the rest": 8}, "shares_of_the_highest_filled_state_percent": {"U 5f": 90, "Te 5p": 6, "Sc 3d": 3, "the rest": 1}, "shares_of_the_lowest_empty_state_percent": {"Sc 3d": 73, "U 6d": 12, "Te 5p": 6, "the rest": 9}}, "structure": {"cell": {"a": 8.588, "c": 22.236}, "sites": [["Na", "3a", 0, 0, 0], ["Na", "9e", 0.5, 0, 0], ["Sc", "9d", 0.5, 0, 0.5], ["U", "3b", 0, 0, 0.5], ["Te", "6c", 0, 0, 0.2403], ["Te", "18h", 0.1589, 0.8411, 0.09]], "relaxed_in": "r²SCAN+rVV10", "starting_structure": "a calculated one from the Alexandria database"}, "ground_state": {"method": "r²SCAN+rVV10", "program": "our DFT code", "energy_above_hull_meV_per_atom": 14, "magnetic_order": "antiferromagnetic", "kind_of_order_is_decided_in_this_method": false}, "notes_on_the_results": {"notes": ["Part of U 6d lies far down, among the s bands, which pull its lower mark down to −11.4 eV, and can pull its centre too, which comes out at −4.25 eV, so neither is given as a value.", "Part of Sc 3d lies far down, among the s bands, which pull its lower mark down to −7.2 eV, so that isn't given as a value.", "The remaining notes are on the crystal's structure and ground state.", "In r²SCAN+rVV10, a gap as narrow as this crystal's is often half the real one, or less."]}, "run_times": {"this_property": ["Our DFT code, r²SCAN+rVV10 single point with density of states (32 atoms, 48 k-points, 256-point k-mesh for the density of states, spin-polarised): 20 min on 16 vCPUs (Intel Xeon)."]}}